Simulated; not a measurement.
{"material": "amorphous SiO₂/largely crystalline HfO₂ with an oxide layer of 75% Be and 25% Sc", "family": "dipole layers between amorphous silica and largely crystalline hafnia", "design": {"dopant": "Sc", "codopant": "Be", "share": 75}, "added_cations_1e14_per_cm2": {"Be": 5.44, "Sc": 1.81}, "method": "Learned potentials made this structure. NEP89 quenched the two films, and PET-MAD relaxed them, and then, with every mass set to 25 u, melted the middle of the stack at 5000 K, held it at 3200 K for 4.5 ps, cooled it to 1400 K in 9 ps and then to 100 K, and relaxed it. r²SCAN at 500 eV (PAW, Γ point, dipole correction) then relaxed it for up to 12 steps, towards 0.12 eV/Å. Atoms tagged 0 stayed where the potentials put them, and those tagged 2 moved as one body. The undoped stacks' and crystalline oxides' values were calculated beforehand in the DFT code, with the same PAW files. A threshold shift is the vacuum step of a blank, which is the same stack with a layer of HfO₂, less this stack's.", "check_against_measurements": "This method missed its check: for six elements, differences between mean shifts were 0.32 V off, where 0.25 was allowed and predicting no change gives 0.44. That supports a large change's direction, and not its size. The other quantities are unchecked. No measured shift was compared for Be. Measured with Sc alone, in other stacks: −0.05 V for a whole film of its oxide, with fixed charge taken out (Adachi et al., ECS Transactions 11(4), 157, 2007).", "limits": "There is no silicon channel, gate metal or fixed charge, and the layer was put at the interface by hand. The potentials have no explicit long-range electrostatics. PET-MAD's energies favour large dipoles more than r²SCAN's do, so it probably exaggerates differences between layers. The slab's free faces can set its gap. The melt's height is fixed by an assumed volume for each oxide, which the added thickness mostly repeats.", "note": "This is one small glass. Its step scatters from glass to glass by 0.6 to 1.2 V, depending on the layer, so only the mean of many is a prediction. A state's shares are as the DFT code divides it among the atoms, and another division would give other shares.", "zero_of_the_shifts": "The blank only adds HfO₂ to HfO₂, which should shift nothing, yet its vacuum step lies 0.26 ± 0.05 V from that of the stack with no layer, for an unknown cause. So the zero of these shifts is unsure by about that much, and those from the blank were mostly more negative than the measured ones.", "threshold_shift_of_all_cells_V": {"mean": 0.051, "standard_error": 0.065, "cells": 128, "mean_from_the_stack_with_no_layer": 0.316}, "r2SCAN": {"vacuum_step_hafnia_less_silica_eV": -1.698, "slab_gap_eV": 4.189, "highest_filled_state_shares": {"O": 0.94, "Si": 0.03, "Hf": 0.0, "Be": 0.02, "Sc": 0.0}, "lowest_empty_state_shares": {"O": 0.4, "Si": 0.0, "Hf": 0.6, "Be": 0.0, "Sc": 0.0}, "threshold_shift_V": 0.596, "largest_force_left_eV_per_angstrom": 0.833, "dopants": {"Be": {"effective_coordination_number": 3.05, "oxygen_bond_angstrom": 1.555, "share_of_its_oxygens_on_Si": 0.59, "share_of_its_oxygens_on_Hf": 0.59}, "Sc": {"effective_coordination_number": 4.74, "oxygen_bond_angstrom": 2.058, "share_of_its_oxygens_on_Si": 0.22, "share_of_its_oxygens_on_Hf": 0.78}}, "Si_O_Si_bridges": 40, "oxygens_on_one_Si": 16, "O_O_bonds": 0}, "structure_from_the_learned_potentials": {"cell_angstrom": [10.5, 10.5, 28.0], "elements": "O Si O Si O O Si Si O Si O Si O O O O Si O O O O Si Si O O O Si O O O O O Si O O O O Si O O O O Si O O Si Si Si O O O Si O O Si O O O O O O Si Si O O O O O Si Si Si Si O O O O O Hf O Hf O Hf O O O O Hf O O O Hf O O O Hf Hf O O O O O Hf O O O Hf O O O O O Hf Hf Hf Hf Hf Hf O O Hf O O O O Hf Hf O Hf O O Hf O Hf O O O O Hf Hf Hf O O O O O O Be Be Be Be O O O O O Sc O Sc Be O Be", "tags": "11000111100000111010100001100110101010001001010000001100100111111111110012121112111122121221121111122122122212211212212221221212222211112212121111111111111111111", "positions_angstrom": [[4.682, 8.406, 10.07], [5.478, 2.18, 12.931], [5.775, 4.204, 5.69], [0.482, 7.724, 6.334], [7.397, 4.171, 7.7], [2.924, 3.789, 10.111], [5.914, 0.908, 10.261], [2.136, 0.352, 12.028], [3.718, 6.279, 13.555], [7.151, 4.893, 6.254], [1.87, 5.605, 8.569], [2.647, 4.184, 8.58], [4.549, 8.046, 6.592], [10.038, 4.964, 7.565], [6.602, 2.306, 9.708], [10.252, 5.838, 10.147], [5.719, 7.179, 10.009], [0.224, 9.252, 5.789], [7.284, 7.753, 10.01], [6.677, 8.81, 7.705], [4.833, 3.332, 11.986], [1.114, 0.074, 6.242], [10.056, 5.0, 5.934], [2.691, 8.866, 8.495], [0.391, 0.531, 7.61], [2.451, 3.727, 12.784], [3.264, 3.173, 11.56], [0.072, 7.45, 7.909], [1.223, 1.496, 5.461], [0.701, 5.616, 12.748], [8.726, 2.075, 12.078], [8.544, 4.627, 5.43], [3.568, 9.509, 9.754], [0.797, 4.043, 5.454], [0.587, 0.888, 12.149], [3.434, 2.932, 5.745], [7.003, 10.29, 9.934], [5.918, 7.465, 7.223], [4.088, 4.281, 7.844], [10.306, 6.548, 5.452], [3.728, 7.285, 16.185], [8.363, 1.619, 7.795], [0.286, 5.98, 8.59], [0.148, 3.457, 11.184], [2.669, 10.062, 6.295], [5.182, 6.724, 12.809], [9.507, 0.617, 8.418], [7.537, 9.067, 9.05], [5.611, 6.534, 8.515], [2.092, 7.518, 6.282], [8.942, 9.605, 8.522], [4.738, 3.371, 6.648], [4.393, 1.53, 13.995], [9.926, 1.243, 9.844], [7.131, 2.637, 8.185], [1.788, 3.089, 7.707], [9.68, 9.282, 15.251], [5.706, 2.26, 7.418], [6.842, 6.506, 6.286], [6.453, 6.082, 13.555], [4.48, 0.389, 9.594], [10.089, 1.904, 11.289], [2.89, 6.758, 14.933], [5.138, 8.314, 12.817], [6.633, 2.777, 13.864], [5.311, 6.215, 11.236], [5.821, 0.973, 11.892], [2.458, 9.689, 10.939], [8.3, 8.536, 14.763], [10.211, 4.99, 11.558], [1.808, 2.898, 6.07], [3.081, 8.616, 6.93], [10.414, 6.17, 16.729], [2.078, 9.111, 22.566], [9.084, 2.843, 18.688], [5.578, 9.109, 22.562], [9.154, 8.136, 18.377], [0.422, 6.938, 18.506], [7.257, 5.556, 16.952], [3.829, 2.711, 22.128], [2.173, 2.063, 15.415], [3.89, 1.494, 18.423], [7.332, 0.277, 16.948], [3.853, 4.974, 17.115], [3.831, 4.181, 20.738], [7.33, 4.18, 20.747], [5.686, 4.142, 17.316], [2.087, 6.668, 22.511], [4.376, 2.538, 16.565], [0.328, 4.184, 20.75], [7.328, 2.707, 22.133], [2.037, 5.242, 15.002], [5.643, 0.258, 18.818], [9.078, 6.667, 22.518], [3.756, 6.662, 18.201], [0.396, 1.816, 18.443], [5.565, 7.992, 18.105], [8.764, 4.987, 12.37], [2.009, 5.672, 18.864], [2.082, 3.86, 22.558], [7.332, 1.455, 20.547], [5.611, 9.602, 16.905], [3.837, 6.709, 20.552], [0.321, 1.458, 20.552], [8.825, 7.129, 14.046], [5.581, 5.298, 21.035], [0.326, 9.429, 20.753], [7.331, 6.707, 20.556], [9.085, 5.588, 18.878], [3.827, 9.429, 20.746], [9.076, 3.858, 22.566], [9.051, 4.316, 17.159], [8.554, 3.07, 13.773], [3.83, 7.96, 22.139], [0.054, 6.239, 14.737], [0.328, 7.963, 22.146], [9.078, 5.299, 21.042], [2.051, 0.266, 18.964], [5.58, 1.415, 22.498], [7.329, 7.959, 22.142], [3.827, 1.454, 20.547], [9.072, 0.35, 18.92], [7.331, 9.427, 20.748], [5.58, 6.665, 22.512], [9.071, 9.755, 17.182], [0.327, 2.711, 22.136], [5.605, 2.814, 18.783], [5.579, 0.043, 21.029], [0.33, 6.71, 20.561], [9.076, 9.11, 22.57], [2.077, 0.046, 21.035], [5.576, 3.857, 22.559], [7.342, 6.916, 18.359], [7.536, 8.331, 16.264], [2.462, 10.379, 13.561], [9.651, 1.767, 14.674], [2.077, 1.419, 22.503], [9.077, 0.047, 21.036], [7.374, 1.7, 18.461], [2.082, 5.3, 21.036], [2.051, 8.153, 18.189], [9.075, 1.416, 22.509], [0.27, 0.42, 16.942], [5.602, 5.585, 18.884], [3.694, 10.258, 17.229], [2.283, 2.712, 18.437], [3.918, 0.002, 14.133], [2.482, 9.626, 18.015], [5.905, 9.178, 13.757], [2.109, 5.017, 13.339], [7.397, 3.053, 16.847], [9.312, 4.555, 15.019], [2.99, 1.585, 11.475], [0.332, 3.381, 17.047], [7.393, 9.352, 13.785], [2.248, 3.718, 16.646], [5.018, 9.752, 14.942], [0.701, 0.724, 14.922], [3.692, 2.057, 15.265], [1.554, 7.622, 14.647], [7.913, 6.064, 13.225]]}, "structure_after_r2SCAN": {"cell_angstrom": [10.5, 10.5, 28.0], "elements": "O Si O Si O O Si Si O Si O Si O O O O Si O O O O Si Si O O O Si O O O O O Si O O O O Si O O O O Si O O Si Si Si O O O Si O O Si O O O O O O Si Si O O O O O Si Si Si Si O O O O O Hf O Hf O Hf O O O O Hf O O O Hf O O O Hf Hf O O O O O Hf O O O Hf O O O O O Hf Hf Hf Hf Hf Hf O O Hf O O O O Hf Hf O Hf O O Hf O Hf O O O O Hf Hf Hf O O O O O O Be Be Be Be O O O O O Sc O Sc Be O Be", "tags": "11000111100000111010100001100110101010001001010000001100100111111111110012121112111122121221121111122122122212211212212221221212222211112212121111111111111111111", "positions_angstrom": [[4.655, 8.296, 10.161], [5.499, 2.233, 12.803], [5.775, 4.204, 5.69], [0.482, 7.724, 6.334], [7.397, 4.171, 7.7], [2.905, 3.889, 10.115], [5.91, 0.871, 10.221], [2.167, 0.429, 11.94], [4.13, 6.603, 13.393], [7.151, 4.893, 6.254], [1.87, 5.605, 8.569], [2.647, 4.184, 8.58], [4.549, 8.046, 6.592], [10.038, 4.964, 7.565], [6.601, 2.275, 9.704], [10.154, 5.869, 10.078], [5.805, 7.144, 10.017], [0.224, 9.252, 5.789], [7.35, 7.736, 9.956], [6.677, 8.81, 7.705], [4.888, 3.355, 11.814], [1.114, 0.074, 6.242], [10.056, 5.0, 5.934], [2.691, 8.866, 8.495], [0.391, 0.531, 7.61], [2.531, 3.84, 12.763], [3.291, 3.245, 11.513], [0.072, 7.45, 7.909], [1.223, 1.496, 5.461], [0.605, 5.661, 12.565], [8.754, 2.13, 12.157], [8.544, 4.627, 5.43], [3.595, 9.436, 9.756], [0.797, 4.043, 5.454], [0.624, 0.993, 12.157], [3.434, 2.932, 5.745], [7.017, 10.263, 9.969], [5.918, 7.465, 7.223], [4.088, 4.281, 7.844], [10.306, 6.548, 5.452], [3.597, 7.882, 15.75], [8.363, 1.619, 7.795], [0.286, 5.98, 8.59], [0.136, 3.472, 11.07], [2.669, 10.062, 6.295], [5.659, 6.697, 12.786], [9.507, 0.617, 8.418], [7.537, 9.067, 9.05], [5.611, 6.534, 8.515], [2.092, 7.518, 6.282], [8.942, 9.605, 8.522], [4.738, 3.371, 6.648], [4.34, 1.749, 13.852], [9.893, 1.209, 9.874], [7.131, 2.637, 8.185], [1.788, 3.089, 7.707], [9.944, 9.315, 14.88], [5.706, 2.26, 7.418], [6.842, 6.506, 6.286], [6.653, 5.823, 13.711], [4.507, 0.305, 9.551], [10.054, 1.945, 11.278], [3.032, 7.148, 14.439], [6.06, 8.211, 12.635], [6.633, 2.767, 13.758], [5.641, 6.118, 11.241], [5.769, 0.923, 11.862], [2.484, 9.707, 10.935], [8.423, 8.896, 14.344], [10.105, 4.978, 11.431], [1.808, 2.898, 6.07], [3.081, 8.616, 6.93], [10.576, 6.728, 16.244], [2.259, 9.743, 22.031], [9.223, 3.42, 18.189], [5.76, 9.741, 22.027], [9.322, 8.756, 17.872], [0.592, 7.583, 17.99], [7.449, 6.129, 16.49], [4.01, 3.343, 21.593], [2.176, 2.575, 15.187], [4.053, 2.09, 17.908], [7.487, 0.814, 16.434], [4.063, 5.628, 16.6], [4.012, 4.813, 20.202], [7.512, 4.812, 20.211], [5.867, 4.758, 16.771], [2.268, 7.3, 21.975], [4.423, 3.192, 16.117], [0.509, 4.816, 20.214], [7.509, 3.339, 21.597], [2.083, 5.705, 14.661], [5.772, 0.86, 18.284], [9.259, 7.299, 21.982], [3.897, 7.309, 17.702], [0.574, 2.366, 17.914], [5.671, 8.591, 17.606], [8.676, 4.929, 12.201], [2.165, 6.27, 18.311], [2.263, 4.491, 22.023], [7.514, 2.086, 20.011], [5.774, 10.153, 16.395], [4.018, 7.341, 20.017], [0.502, 2.09, 20.016], [8.789, 7.469, 13.62], [5.762, 5.93, 20.499], [0.507, 10.061, 20.217], [7.513, 7.339, 20.02], [9.253, 6.217, 18.381], [4.008, 10.061, 20.21], [9.258, 4.49, 22.031], [9.23, 4.915, 16.72], [8.502, 3.257, 13.78], [4.011, 8.592, 21.604], [0.154, 6.923, 14.288], [0.509, 8.594, 21.61], [9.26, 5.931, 20.507], [2.278, 0.903, 18.433], [5.761, 2.047, 21.963], [7.51, 8.591, 21.607], [4.009, 2.086, 20.011], [9.272, 0.953, 18.35], [7.512, 10.058, 20.212], [5.761, 7.297, 21.976], [9.252, 10.313, 16.635], [0.508, 3.343, 21.601], [5.808, 3.42, 18.227], [5.761, 0.675, 20.494], [0.512, 7.342, 20.025], [9.258, 9.742, 22.035], [2.258, 0.678, 20.5], [5.757, 4.489, 22.024], [7.5, 7.521, 17.842], [7.631, 8.819, 15.851], [2.524, 10.583, 13.494], [9.698, 2.073, 14.748], [2.258, 2.051, 21.968], [9.258, 0.678, 20.5], [7.538, 2.282, 17.905], [2.263, 5.932, 20.501], [2.166, 8.822, 17.734], [9.256, 2.048, 21.974], [0.631, 0.679, 16.548], [5.786, 6.192, 18.36], [3.817, 10.89, 16.575], [2.434, 3.331, 18.06], [3.97, 0.234, 14.054], [2.507, 10.302, 17.369], [6.241, 9.564, 13.272], [1.844, 4.997, 13.248], [7.585, 3.61, 16.255], [9.236, 5.126, 14.585], [2.97, 1.67, 11.344], [0.497, 3.981, 16.616], [7.691, 10.001, 13.51], [2.437, 4.371, 16.339], [5.215, 9.949, 14.438], [0.916, 1.188, 14.572], [3.665, 2.525, 14.959], [1.78, 7.991, 13.8], [8.167, 5.936, 13.466]]}, "run_times": ["melt and quench of 2 cells with the learned potential PET-MAD, 64 runs (161 atoms): 1,920 to 4,810 s each on 4 vCPUs (AMD EPYC, Intel Xeon).", "r²SCAN relaxation, 128 runs (161 atoms): 111 to 1,269 s each on 16 vCPUs (AMD EPYC, Intel Xeon).", "HSE06 single point, 4 runs (161 atoms): 605 to 812 s each on 16 vCPUs (AMD EPYC, Intel Xeon)."]}